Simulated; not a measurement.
{"formula": "PtSnS3", "space_group": "Pnma", "property": "Bader charges", "method": {"name": "r²SCAN+rVV10, with Bader's analysis of the density", "program": "our DFT code", "known_error": "In our tests on over 100 crystals, our DFT code's and VASP's mean charges of an element differed by 0.01 e in the median, and by about 0.3 e at most, in perchlorates, where our DFT code's match a calculation with all the electrons."}, "notes": ["Sites are numbered by element in the order of the structure's list, and are given only where an element's atoms differ by 0.05 e or more.", "A Bader charge is not an oxidation state: in a salt it's usually smaller, and in an alloy it also counts how the atoms share the space.", "Our own script averages the atoms' charges, and gives any maximum of the density on a bond between two like atoms of a non-metal or metalloid to those atoms.", "Electrons between the atoms, as in an electride, count as an atom's unless the density has a maximum there.", "The values leave out spin–orbit coupling."], "caution": "The crystal's structure or ground state is in some doubt; see the notes after the results.", "values": {"mean_charges_e": {"Pt": 0.53, "Sn": 1.08, "S": -0.54}, "charges_of_unlike_sites_e": {"S1": -0.35, "S2": -0.54, "S3": -0.72}, "mean_basin_volumes_Å3": {"Pt": 16.0, "Sn": 22.0, "S": 21.8}}, "structure": {"cell": {"a": 8.565, "b": 3.661, "c": 13.193}, "sites": [["Pt", "4c", 0.1607, 0.25, 0.0513], ["Sn", "4c", -0.0009, 0.25, 0.6698], ["S", "4c", 0.006, 0.25, 0.8993], ["S", "4c", 0.1792, 0.25, 0.4966], ["S", "4c", 0.2936, 0.25, 0.2096]], "relaxed_in": "r²SCAN+rVV10", "starting_structure": "a calculated one from the Open Quantum Materials Database"}, "ground_state": {"method": "r²SCAN+rVV10", "program": "our DFT code", "energy_above_hull_meV_per_atom": 101, "magnetic_order": "none"}, "notes_on_the_results": {"notes": ["The remaining notes are on the crystal's structure and ground state.", "The ground state's bands, in r²SCAN+rVV10, touch or overlap only slightly, and that functional can close a real gap."]}, "run_times": {"this_property": ["Our DFT code, r²SCAN+rVV10 single point with Bader charges (20 atoms, 220 k-points): 22 s on 16 vCPUs (AMD EPYC)."]}}